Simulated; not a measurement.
{"formula": "GeNb3Te6", "space_group": "Pnma", "property": "magnetic moments under pressure", "method": {"name": "r²SCAN+rVV10, from cells of slightly less and more volume with the shape and atoms relaxed, at 0 K", "program": "dft", "known_error": "In our tests of r²SCAN on three strongly magnetic metals, the net moment's fall with pressure was within 12% of the measured one in two of them, but three times too small in YFe₂, and in 29 crystals whose d ln m/d ln V was 1 or more, another meta-GGA found no magnetic order in half, and typically differed by a factor of two in the rest."}, "notes": ["Its molecules, chains or layers are only weakly bound to one another, so the modulus, and any slope per GPa, is rough.", "The values leave out spin–orbit coupling."], "caution": "The crystal's structure or ground state is in some doubt; see the notes after the results.", "values": {"log_moment_slope_with_log_volume": null, "hydrostatic_bulk_modulus_GPa": 32.0}, "structure": {"cell": {"a": 6.479, "b": 14.146, "c": 11.623}, "sites": [["Ge", "4c", 0.0747, 0.25, 0.0753], ["Nb", "4c", 0.1732, 0.25, 0.8342], ["Nb", "4c", 0.1948, 0.25, 0.5306], ["Nb", "4c", 0.4658, 0.25, 0.186], ["Te", "8d", 0.138, 0.6208, 0.4947], ["Te", "8d", 0.1475, 0.6178, 0.1814], ["Te", "8d", 0.2122, 0.6175, 0.8408]], "relaxed_in": "r²SCAN+rVV10", "starting_structure": "a calculated one from the Materials Project"}, "ground_state": {"method": "r²SCAN+rVV10", "program": "dft", "energy_above_hull_meV_per_atom": 0, "magnetic_order": "antiferromagnetic", "kind_of_order_is_decided_in_this_method": false}, "notes_on_the_results": {"notes": ["With 2% less and more volume (steps of 0.02 in ln V), and the shape and atoms relaxed, in the same magnetic order, the pressure changes by +0.71 and −0.57 GPa, which is a bulk modulus of 32.0 GPa. Each 1% of volume changes a by 0.15%, b by 0.69% and c by 0.16%.", "The moments are too weak for a slope, at 0.044 μB per atom. From the squeezed cell to the stretched one, the integral of the spin density's size is 0.041, 0.044 and 0.047 μB per atom.", "The remaining notes are on the crystal's structure and ground state.", "The magnetic order is undecided, since the lowest states are too close to rank with confidence. Only some starts reach its moments, and DFT often gives such a metal moments that the real one lacks, so this one's may not be real.", "In its magnetic order, a distortion shifts atoms by up to 0.01 Å, which is averaged out in the structure that is given."]}, "run_times": {"this_property": ["r²SCAN+rVV10 relaxation in a fixed cell, 6 runs (80 atoms, 54 k-points, spin-polarised): from 8.9 min (3 steps) to 27 min (5 steps) on 32 vCPUs (Intel Xeon), summing to 1.8 h."]}}